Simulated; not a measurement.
{"material": "amorphous Ti₀.₈Hf₀.₂O₂ on InP", "family": "amorphous insulators on silicon, germanium and other cubic channels", "design": {"channel": "InP", "host": "Ti", "guest": "Hf", "share": 0.2, "nitrogen": 0}, "what": "one periodic stack of amorphous Ti₀.₈Hf₀.₂O₂ and InP(001), with two interfaces", "formula": "Hf10In48Ti40O112P40", "method": "A stack is periodic, with two abrupt interfaces on InP(001), and has no native oxide, interlayer, hydrogen or fixed charge. Both of the channel's faces end in In. The insulator has just enough extra anions to take the electrons of the faces' cut bonds. The insulator was melted and quenched between the faces by the learned potential PET-MAD, with every mass set to 25 u, under restraints that keep the channel whole, its back bonds free of anions, the anions apart and the film unpolarised. Then r²SCAN relaxed it for up to about eight steps at one k-point, with the channel's inner planes held, and lined up the two sides by the potentials at their atoms. The insulator's edges are medians over 6 cells of the glass alone, which PET-MAD quenched and r²SCAN relaxed. They are from PBE0 with 1/ε∞ of exact exchange, in one snapshot of PET-MAD's zero-point and 300 K vibrations. The channel's edges are HSE06's at r²SCAN's lattice, with the valence edge raised as spin–orbit coupling raises r²SCAN's. The code is our DFT code, but for the channel's lattice and spin–orbit shift and the glass's ε∞, which are VASP's.", "check_against_measurements": {"summary": "This method failed its check, against internal photoemission from one group on 12 channels and photoemission from seven groups on silicon. Between channels, a change in the insulator's conduction edge over the channel's valence edge was 0.68 eV off (root mean square), where 0.5 was allowed and predicting no change gives 0.70. A change of insulator was 0.69 eV off for electrons, against 0.64, and 0.87 for holes, against 0.92. Without silica, both were about twice as far off as predicting no change. Against internal photoemission, the conduction edges of insulators other than silica lay 0.5 eV too low on silicon, on average, and 0.5 eV too high on germanium. Barriers for holes were 0.7 eV too high on average, and Al₂O₃'s and HfO₂'s on silicon 0.9 to 2.3 eV too high. Nine of the alloy channels weren't compared, SiGe among them. The channel's gap, which the barrier for electrons subtracts, is unchecked, as are the density, the permittivity and the bonds.", "properties": {}}, "caveats": ["The potential feels no long-range field, and it sets where the ions near the interface end up, and so the interface's dipole. Melting eight pairs again in r²SCAN moved their mean barriers by up to 0.7 eV, and the standard errors leave that out.", "A stack has a gap if r²SCAN gives it over 0.3 eV at its one k-point. The others are averaged in, and the mean is unsound if they are the majority.", "By our own rule, a cell is partly crystallised if its cations' strongest Bragg peak is over half a perfect crystal's. Glassy ones have 0.15 to 0.4 of it, and some lie between.", "The hybrid's gaps of these glasses can miss those of real films by about 2 eV either way. Silica's is 9.9 eV against a measured 8.9 (Afanas'ev and Stesmans, 2000)."], "this_stack": {"electron_barrier_ev": 1.269, "hole_barrier_ev": 2.208, "r2scan_gap_at_one_k_point_ev": 1.726}, "mean_of_all_stacks": {"electron_barrier_ev": 1.375, "hole_barrier_ev": 2.102, "percent_with_a_gap": 100.0}, "partly_crystallised": false, "strongest_bragg_peak_of_the_cations": 0.249, "mean_atom_of_the_channel_faces": {"bonds_to_insulator_anions": 2.688, "bonds_to_insulator_cations": 0.5, "bonds_along_the_face": 0.0, "share_with_under_four_bonds": 0.0}, "largest_force_left_ev_angstrom": 0.138, "quench_ps": 14.4, "structure_from_learned_potential": {"lattice_angstrom": [[11.81, 0.0, 0.0], [0.0, 11.81, 0.0], [0.0, 0.0, 32.308]], "sites_fractional": [["In", 0.0089, 0.0079, 0.4526], ["In", 0.2436, 0.2616, 0.4541], ["In", 0.9873, 0.4776, 0.4627], ["In", 0.2912, 0.7691, 0.466], ["In", 0.4875, 0.014, 0.4495], ["In", 0.7522, 0.2591, 0.4643], ["In", 0.5491, 0.5246, 0.4599], ["In", 0.7648, 0.7567, 0.4581], ["P", 0.12, 0.3852, 0.4094], ["P", 0.3646, 0.1342, 0.406], ["P", 0.1394, 0.8683, 0.4165], ["P", 0.3913, 0.6313, 0.4156], ["P", 0.6394, 0.3812, 0.4117], ["P", 0.8676, 0.1285, 0.412], ["P", 0.6253, 0.8784, 0.4139], ["P", 0.8826, 0.6246, 0.4133], ["In", 0.9983, 0.2503, 0.3665], ["In", 0.247, 0.9954, 0.3652], ["In", 0.0058, 0.7512, 0.3679], ["In", 0.2564, 0.5097, 0.3677], ["In", 0.5049, 0.2568, 0.3661], ["In", 0.7499, 0.0015, 0.366], ["In", 0.5024, 0.7541, 0.3658], ["In", 0.7591, 0.5071, 0.365], ["P", 0.125, 0.125, 0.3198], ["P", 0.375, 0.375, 0.3198], ["P", 0.125, 0.625, 0.3198], ["P", 0.375, 0.875, 0.3198], ["P", 0.625, 0.125, 0.3198], ["P", 0.875, 0.375, 0.3198], ["P", 0.625, 0.625, 0.3198], ["P", 0.875, 0.875, 0.3198], ["In", 0.0, 0.0, 0.2741], ["In", 0.25, 0.25, 0.2741], ["In", 0.0, 0.5, 0.2741], ["In", 0.25, 0.75, 0.2741], ["In", 0.5, 0.0, 0.2741], ["In", 0.75, 0.25, 0.2741], ["In", 0.5, 0.5, 0.2741], ["In", 0.75, 0.75, 0.2741], ["P", 0.125, 0.375, 0.2285], ["P", 0.375, 0.125, 0.2285], ["P", 0.125, 0.875, 0.2285], ["P", 0.375, 0.625, 0.2285], ["P", 0.625, 0.375, 0.2285], ["P", 0.875, 0.125, 0.2285], ["P", 0.625, 0.875, 0.2285], ["P", 0.875, 0.625, 0.2285], ["In", 0.0, 0.25, 0.1828], ["In", 0.25, 0.0, 0.1828], ["In", 0.0, 0.75, 0.1828], ["In", 0.25, 0.5, 0.1828], ["In", 0.5, 0.25, 0.1828], ["In", 0.75, 0.0, 0.1828], ["In", 0.5, 0.75, 0.1828], ["In", 0.75, 0.5, 0.1828], ["P", 0.125, 0.125, 0.1371], ["P", 0.375, 0.375, 0.1371], ["P", 0.125, 0.625, 0.1371], ["P", 0.375, 0.875, 0.1371], ["P", 0.625, 0.125, 0.1371], ["P", 0.875, 0.375, 0.1371], ["P", 0.625, 0.625, 0.1371], ["P", 0.875, 0.875, 0.1371], ["In", 0.9987, 0.0003, 0.0914], ["In", 0.2466, 0.2555, 0.0899], ["In", 0.9995, 0.4976, 0.0895], ["In", 0.2477, 0.7508, 0.0911], ["In", 0.4936, 0.0046, 0.0917], ["In", 0.7453, 0.2566, 0.0915], ["In", 0.4958, 0.4999, 0.0899], ["In", 0.7486, 0.7522, 0.0929], ["P", 0.1167, 0.3695, 0.0421], ["P", 0.3735, 0.1287, 0.0435], ["P", 0.1212, 0.8731, 0.0457], ["P", 0.3575, 0.6158, 0.0448], ["P", 0.6256, 0.3801, 0.0436], ["P", 0.8641, 0.1229, 0.0495], ["P", 0.6159, 0.8723, 0.0484], ["P", 0.8652, 0.625, 0.0469], ["In", 0.9796, 0.2379, 0.9995], ["In", 0.2266, 0.02, 0.0034], ["In", 0.9854, 0.7489, 0.0024], ["In", 0.2283, 0.4992, 0.9932], ["In", 0.4978, 0.2591, 0.9988], ["In", 0.7375, 0.0006, 0.0051], ["In", 0.5046, 0.7303, 0.0088], ["In", 0.7391, 0.516, 0.9968], ["O", 0.745, 0.0586, 0.5322], ["O", 0.9103, 0.4263, 0.7949], ["O", 0.9776, 0.0836, 0.6937], ["O", 0.1204, 0.0055, 0.8567], ["O", 0.1899, 0.7087, 0.639], ["O", 0.6168, 0.731, 0.7459], ["O", 0.6441, 0.3615, 0.6417], ["Ti", 0.0684, 0.2884, 0.6151], ["O", 0.3837, 0.3853, 0.9788], ["O", 0.8989, 0.7118, 0.9375], ["O", 0.9508, 0.3642, 0.6407], ["Hf", 0.3675, 0.8741, 0.9078], ["O", 0.3775, 0.9189, 0.8467], ["O", 0.1736, 0.1936, 0.8072], ["O", 0.2892, 0.6961, 0.5247], ["O", 0.701, 0.1082, 0.8851], ["O", 0.9527, 0.7601, 0.6442], ["O", 0.8193, 0.2603, 0.6943], ["Ti", 0.8776, 0.3884, 0.9289], ["O", 0.574, 0.5574, 0.699], ["O", 0.8867, 0.3941, 0.9863], ["Ti", 0.1657, 0.4582, 0.5491], ["O", 0.2175, 0.3201, 0.6027], ["O", 0.4877, 0.0009, 0.9163], ["O", 0.5784, 0.5548, 0.5698], ["O", 0.4042, 0.7542, 0.7757], ["O", 0.8193, 0.5587, 0.7285], ["Ti", 0.0107, 0.5335, 0.8384], ["O", 0.019, 0.6083, 0.7905], ["O", 0.3353, 0.6179, 0.703], ["Ti", 0.8757, 0.8755, 0.9281], ["O", 0.074, 0.6269, 0.7112], ["O", 0.8005, 0.6595, 0.5785], ["O", 0.6518, 0.4464, 0.819], ["O", 0.889, 0.8865, 0.4754], ["O", 0.9564, 0.2094, 0.7612], ["O", 0.8929, 0.9094, 0.5797], ["O", 0.5989, 0.6166, 0.9729], ["O", 0.01, 0.4261, 0.9074], ["Ti", 0.9314, 0.948, 0.7297], ["Hf", 0.6163, 0.3914, 0.575], ["Ti", 0.6871, 0.8877, 0.768], ["Ti", 0.7013, 0.6441, 0.7094], ["O", 0.0567, 0.6394, 0.8745], ["O", 0.0285, 0.3787, 0.5631], ["O", 0.2428, 0.7574, 0.9078], ["O", 0.8317, 0.8379, 0.7401], ["Ti", 0.8457, 0.1595, 0.89], ["O", 0.5861, 0.1505, 0.4844], ["Ti", 0.8105, 0.6414, 0.8957], ["Ti", 0.0664, 0.0919, 0.8172], ["Ti", 0.5384, 0.4012, 0.7833], ["O", 0.2283, 0.4325, 0.9327], ["O", 0.838, 0.8069, 0.8691], ["Hf", 0.9064, 0.5303, 0.5671], ["Hf", 0.4379, 0.0918, 0.6595], ["O", 0.7461, 0.2466, 0.7988], ["O", 0.7404, 0.714, 0.6635], ["O", 0.628, 0.1175, 0.9765], ["O", 0.7239, 0.9166, 0.9194], ["O", 0.4287, 0.3414, 0.5586], ["O", 0.206, 0.0652, 0.5495], ["O", 0.6245, 0.3651, 0.5111], ["O", 0.4318, 0.5257, 0.5072], ["O", 0.6019, 0.2137, 0.5719], ["O", 0.4705, 0.5381, 0.7747], ["O", 0.5834, 0.9599, 0.748], ["Ti", 0.5769, 0.1158, 0.9226], ["O", 0.7676, 0.99, 0.8132], ["O", 0.6626, 0.6736, 0.8925], ["O", 0.7989, 0.1674, 0.6252], ["O", 0.7276, 0.8227, 0.5205], ["O", 0.7855, 0.4037, 0.5846], ["Ti", 0.9711, 0.2581, 0.71], ["Hf", 0.4847, 0.84, 0.601], ["O", 0.992, 0.9971, 0.7776], ["Ti", 0.2023, 0.5308, 0.7198], ["O", 0.8673, 0.8908, 0.985], ["O", 0.1222, 0.4148, 0.8382], ["O", 0.6081, 0.1107, 0.6719], ["O", 0.3635, 0.9278, 0.489], ["O", 0.3027, 0.3341, 0.8712], ["O", 0.4646, 0.5089, 0.909], ["O", 0.0707, 0.591, 0.5724], ["O", 0.4229, 0.2733, 0.6762], ["O", 0.9224, 0.0257, 0.909], ["O", 0.5071, 0.7416, 0.5442], ["O", 0.1111, 0.2071, 0.9011], ["Ti", 0.7544, 0.0893, 0.6757], ["O", 0.2344, 0.4404, 0.6749], ["Ti", 0.0739, 0.7496, 0.6741], ["Ti", 0.7253, 0.9076, 0.8608], ["Hf", 0.2578, 0.3385, 0.8038], ["O", 0.0312, 0.4048, 0.7233], ["O", 0.7813, 0.5155, 0.9324], ["Hf", 0.1001, 0.0386, 0.9176], ["O", 0.4078, 0.333, 0.4644], ["O", 0.4913, 0.25, 0.9284], ["O", 0.0772, 0.8939, 0.7038], ["O", 0.1391, 0.5034, 0.4996], ["O", 0.853, 0.5415, 0.8555], ["O", 0.371, 0.1336, 0.6052], ["Ti", 0.6002, 0.0933, 0.5411], ["Ti", 0.486, 0.2818, 0.5055], ["O", 0.4426, 0.4727, 0.6412], ["O", 0.5065, 0.9796, 0.5606], ["O", 0.4133, 0.6875, 0.6168], ["O", 0.9142, 0.3026, 0.49], ["Ti", 0.8314, 0.1283, 0.7865], ["O", 0.6558, 0.8128, 0.5979], ["Ti", 0.4658, 0.6529, 0.7404], ["O", 0.4552, 0.7722, 0.9488], ["O", 0.2834, 0.5455, 0.5817], ["Hf", 0.0358, 0.2197, 0.5206], ["O", 0.9259, 0.1474, 0.8386], ["O", 0.1159, 0.644, 0.9717], ["Ti", 0.4594, 0.8109, 0.8248], ["O", 0.3194, 0.8722, 0.5766], ["O", 0.9732, 0.0509, 0.5203], ["Ti", 0.7985, 0.8144, 0.6258], ["O", 0.279, 0.0989, 0.6872], ["O", 0.6179, 0.8422, 0.825], ["Ti", 0.5361, 0.3947, 0.6799], ["Ti", 0.422, 0.6084, 0.5505], ["Ti", 0.8349, 0.9353, 0.5274], ["O", 0.09, 0.1077, 0.9777], ["O", 0.8084, 0.3208, 0.8782], ["Ti", 0.6641, 0.6935, 0.5478], ["Hf", 0.0567, 0.9864, 0.5724], ["Ti", 0.5298, 0.648, 0.9185], ["O", 0.0266, 0.1685, 0.5848], ["O", 0.795, 0.0546, 0.735], ["O", 0.4564, 0.9301, 0.6509], ["O", 0.2333, 0.4872, 0.7699], ["O", 0.577, 0.3528, 0.7318], ["O", 0.0493, 0.8656, 0.9309], ["Ti", 0.2657, 0.2778, 0.6885], ["O", 0.11, 0.1528, 0.4702], ["O", 0.2561, 0.98, 0.9398], ["Ti", 0.3864, 0.3816, 0.9199], ["O", 0.8837, 0.224, 0.94], ["O", 0.6617, 0.6334, 0.4921], ["O", 0.4535, 0.7309, 0.8728], ["Ti", 0.335, 0.573, 0.6418], ["O", 0.1107, 0.2266, 0.6705], ["Ti", 0.3423, 0.9916, 0.5418], ["Ti", 0.8028, 0.3103, 0.6373], ["Ti", 0.1054, 0.7181, 0.9201], ["O", 0.0986, 0.8381, 0.5506], ["Ti", 0.1258, 0.0422, 0.679], ["Ti", 0.9537, 0.5195, 0.75], ["Ti", 0.7867, 0.3844, 0.8261], ["Hf", 0.1906, 0.721, 0.5748], ["O", 0.1228, 0.9863, 0.6298], ["O", 0.2028, 0.2971, 0.5238], ["O", 0.2588, 0.2872, 0.7404], ["O", 0.4002, 0.1496, 0.5233], ["O", 0.7886, 0.944, 0.6576], ["O", 0.889, 0.5374, 0.5098], ["Ti", 0.1482, 0.3513, 0.8922], ["O", 0.4264, 0.3193, 0.8029], ["Ti", 0.3161, 0.2348, 0.5676]]}, "structure_after_r2scan": {"lattice_angstrom": [[11.81, 0.0, 0.0], [0.0, 11.81, 0.0], [0.0, 0.0, 32.308]], "sites_fractional": [["In", 0.0141, 0.0021, 0.4519], ["In", 0.2474, 0.2572, 0.4539], ["In", 0.991, 0.4702, 0.4613], ["In", 0.294, 0.7601, 0.465], ["In", 0.4904, 0.009, 0.449], ["In", 0.7561, 0.2482, 0.4626], ["In", 0.554, 0.5121, 0.4606], ["In", 0.7666, 0.7501, 0.4571], ["P", 0.1232, 0.3798, 0.4086], ["P", 0.3672, 0.1297, 0.406], ["P", 0.1431, 0.8622, 0.416], ["P", 0.3954, 0.6237, 0.4156], ["P", 0.6448, 0.3745, 0.4111], ["P", 0.871, 0.1212, 0.4114], ["P", 0.6269, 0.8737, 0.4139], ["P", 0.8863, 0.62, 0.4129], ["In", 0.9973, 0.2481, 0.3662], ["In", 0.2467, 0.9938, 0.3651], ["In", 0.0055, 0.7506, 0.3676], ["In", 0.2569, 0.509, 0.3677], ["In", 0.505, 0.2556, 0.3662], ["In", 0.7483, 0.9989, 0.3658], ["In", 0.501, 0.752, 0.366], ["In", 0.759, 0.5064, 0.3649], ["P", 0.125, 0.125, 0.3198], ["P", 0.375, 0.375, 0.3198], ["P", 0.125, 0.625, 0.3198], ["P", 0.375, 0.875, 0.3198], ["P", 0.625, 0.125, 0.3198], ["P", 0.875, 0.375, 0.3198], ["P", 0.625, 0.625, 0.3198], ["P", 0.875, 0.875, 0.3198], ["In", 0.0, 0.0, 0.2741], ["In", 0.25, 0.25, 0.2741], ["In", 0.0, 0.5, 0.2741], ["In", 0.25, 0.75, 0.2741], ["In", 0.5, 0.0, 0.2741], ["In", 0.75, 0.25, 0.2741], ["In", 0.5, 0.5, 0.2741], ["In", 0.75, 0.75, 0.2741], ["P", 0.125, 0.375, 0.2285], ["P", 0.375, 0.125, 0.2285], ["P", 0.125, 0.875, 0.2285], ["P", 0.375, 0.625, 0.2285], ["P", 0.625, 0.375, 0.2285], ["P", 0.875, 0.125, 0.2285], ["P", 0.625, 0.875, 0.2285], ["P", 0.875, 0.625, 0.2285], ["In", 0.0, 0.25, 0.1828], ["In", 0.25, 0.0, 0.1828], ["In", 0.0, 0.75, 0.1828], ["In", 0.25, 0.5, 0.1828], ["In", 0.5, 0.25, 0.1828], ["In", 0.75, 0.0, 0.1828], ["In", 0.5, 0.75, 0.1828], ["In", 0.75, 0.5, 0.1828], ["P", 0.125, 0.125, 0.1371], ["P", 0.375, 0.375, 0.1371], ["P", 0.125, 0.625, 0.1371], ["P", 0.375, 0.875, 0.1371], ["P", 0.625, 0.125, 0.1371], ["P", 0.875, 0.375, 0.1371], ["P", 0.625, 0.625, 0.1371], ["P", 0.875, 0.875, 0.1371], ["In", 0.0011, 0.998, 0.0917], ["In", 0.2465, 0.2552, 0.0899], ["In", 0.9994, 0.4979, 0.0892], ["In", 0.2481, 0.7506, 0.091], ["In", 0.4947, 0.0039, 0.0919], ["In", 0.7453, 0.2567, 0.0915], ["In", 0.496, 0.5007, 0.09], ["In", 0.7486, 0.7522, 0.0926], ["P", 0.1197, 0.3719, 0.0413], ["P", 0.3749, 0.1292, 0.0435], ["P", 0.1204, 0.8707, 0.0444], ["P", 0.3607, 0.6185, 0.044], ["P", 0.6271, 0.3823, 0.0433], ["P", 0.8686, 0.1239, 0.05], ["P", 0.6168, 0.8729, 0.0476], ["P", 0.8674, 0.6267, 0.0462], ["In", 0.9858, 0.2373, 0.0003], ["In", 0.2322, 0.0151, 0.0035], ["In", 0.9871, 0.747, 0.9995], ["In", 0.2341, 0.5015, 0.9928], ["In", 0.4961, 0.2632, 0.9997], ["In", 0.7408, 0.0042, 0.0067], ["In", 0.508, 0.7302, 0.0065], ["In", 0.7431, 0.516, 0.9961], ["O", 0.7496, 0.0479, 0.5289], ["O", 0.9111, 0.4193, 0.7917], ["O", 0.9824, 0.0695, 0.6947], ["O", 0.1274, 0.9975, 0.858], ["O", 0.1986, 0.7015, 0.6376], ["O", 0.6165, 0.73, 0.7383], ["O", 0.6492, 0.3469, 0.642], ["Ti", 0.0746, 0.2779, 0.6151], ["O", 0.3887, 0.3942, 0.9783], ["O", 0.9043, 0.7079, 0.9382], ["O", 0.9542, 0.3581, 0.6373], ["Hf", 0.3747, 0.8742, 0.9052], ["O", 0.3852, 0.9159, 0.844], ["O", 0.1739, 0.1861, 0.8083], ["O", 0.2912, 0.6881, 0.5242], ["O", 0.7002, 0.1354, 0.8906], ["O", 0.9635, 0.7507, 0.6413], ["O", 0.8256, 0.2454, 0.6928], ["Ti", 0.8841, 0.3849, 0.9303], ["O", 0.5794, 0.5482, 0.6955], ["O", 0.8836, 0.3924, 0.9874], ["Ti", 0.1734, 0.4484, 0.547], ["O", 0.2239, 0.3049, 0.603], ["O", 0.4928, 0.9987, 0.9154], ["O", 0.5827, 0.5459, 0.5685], ["O", 0.403, 0.7464, 0.7722], ["O", 0.8232, 0.5517, 0.726], ["Ti", 0.0146, 0.5313, 0.836], ["O", 0.0239, 0.6014, 0.7874], ["O", 0.3432, 0.6076, 0.7011], ["Ti", 0.8829, 0.8738, 0.925], ["O", 0.0816, 0.6134, 0.7085], ["O", 0.8063, 0.6466, 0.577], ["O", 0.6575, 0.4317, 0.8203], ["O", 0.8936, 0.88, 0.474], ["O", 0.9564, 0.1945, 0.7621], ["O", 0.9009, 0.9008, 0.5786], ["O", 0.6094, 0.6224, 0.97], ["O", 0.0209, 0.424, 0.9145], ["Ti", 0.9364, 0.9327, 0.7305], ["Hf", 0.6141, 0.3819, 0.5762], ["Ti", 0.6858, 0.8865, 0.7633], ["Ti", 0.7052, 0.6359, 0.7058], ["O", 0.0591, 0.6335, 0.8738], ["O", 0.0364, 0.3686, 0.5613], ["O", 0.2485, 0.7566, 0.9042], ["O", 0.8355, 0.8238, 0.7388], ["Ti", 0.8494, 0.1564, 0.892], ["O", 0.5925, 0.1443, 0.4833], ["Ti", 0.8238, 0.6339, 0.8954], ["Ti", 0.0702, 0.0797, 0.8182], ["Ti", 0.5433, 0.3963, 0.7836], ["O", 0.2373, 0.4397, 0.9313], ["O", 0.8653, 0.7879, 0.8664], ["Hf", 0.9116, 0.5158, 0.5667], ["Hf", 0.4467, 0.0818, 0.6626], ["O", 0.7527, 0.2303, 0.8001], ["O", 0.7515, 0.7021, 0.6604], ["O", 0.6266, 0.1163, 0.9775], ["O", 0.7341, 0.917, 0.9062], ["O", 0.433, 0.3287, 0.5584], ["O", 0.2201, 0.0589, 0.5522], ["O", 0.6233, 0.3611, 0.5116], ["O", 0.4332, 0.5199, 0.5065], ["O", 0.6122, 0.2039, 0.5701], ["O", 0.4835, 0.5354, 0.7732], ["O", 0.5788, 0.9596, 0.745], ["Ti", 0.5745, 0.1201, 0.9242], ["O", 0.7646, 0.9697, 0.8131], ["O", 0.679, 0.6902, 0.8881], ["O", 0.807, 0.155, 0.6238], ["O", 0.7354, 0.8118, 0.5197], ["O", 0.7857, 0.3927, 0.5836], ["Ti", 0.9748, 0.2427, 0.7113], ["Hf", 0.4938, 0.8307, 0.6011], ["O", 0.994, 0.9831, 0.7789], ["Ti", 0.2121, 0.5227, 0.7188], ["O", 0.8572, 0.8893, 0.9804], ["O", 0.12, 0.4085, 0.8388], ["O", 0.6189, 0.1023, 0.6716], ["O", 0.3675, 0.9177, 0.4878], ["O", 0.3065, 0.3358, 0.871], ["O", 0.4777, 0.5115, 0.9076], ["O", 0.0754, 0.5809, 0.5712], ["O", 0.4282, 0.263, 0.6799], ["O", 0.931, 0.0253, 0.9113], ["O", 0.5133, 0.734, 0.544], ["O", 0.1183, 0.2055, 0.9014], ["Ti", 0.7648, 0.0802, 0.6753], ["O", 0.2425, 0.4274, 0.6754], ["Ti", 0.0822, 0.7386, 0.6725], ["Ti", 0.7338, 0.8575, 0.8556], ["Hf", 0.2584, 0.3313, 0.8044], ["O", 0.0285, 0.391, 0.7212], ["O", 0.7824, 0.511, 0.9302], ["Hf", 0.1072, 0.0379, 0.9188], ["O", 0.4126, 0.3259, 0.4647], ["O", 0.4876, 0.2524, 0.9298], ["O", 0.0829, 0.8804, 0.7036], ["O", 0.1462, 0.4952, 0.4982], ["O", 0.8607, 0.5338, 0.8541], ["O", 0.3877, 0.1299, 0.6082], ["Ti", 0.605, 0.0834, 0.5397], ["Ti", 0.4904, 0.2731, 0.5055], ["O", 0.4504, 0.4553, 0.6384], ["O", 0.5119, 0.968, 0.5598], ["O", 0.4288, 0.6757, 0.6183], ["O", 0.9169, 0.2934, 0.4889], ["Ti", 0.834, 0.108, 0.789], ["O", 0.6655, 0.8062, 0.5968], ["Ti", 0.4714, 0.6487, 0.7379], ["O", 0.4628, 0.7693, 0.9454], ["O", 0.2907, 0.5384, 0.5816], ["Hf", 0.0392, 0.2141, 0.5198], ["O", 0.9279, 0.1289, 0.839], ["O", 0.124, 0.6455, 0.9702], ["Ti", 0.4601, 0.803, 0.8214], ["O", 0.3285, 0.8591, 0.5771], ["O", 0.9814, 0.0428, 0.5196], ["Ti", 0.8084, 0.8075, 0.6239], ["O", 0.2825, 0.0865, 0.6873], ["O", 0.6176, 0.819, 0.8155], ["Ti", 0.5423, 0.3844, 0.6804], ["Ti", 0.4263, 0.6025, 0.5496], ["Ti", 0.8407, 0.9252, 0.5258], ["O", 0.0959, 0.1053, 0.9782], ["O", 0.835, 0.3165, 0.8762], ["Ti", 0.6706, 0.6817, 0.5472], ["Hf", 0.0627, 0.9796, 0.5717], ["Ti", 0.543, 0.6506, 0.9159], ["O", 0.0329, 0.1598, 0.5838], ["O", 0.7982, 0.0366, 0.7358], ["O", 0.4664, 0.9222, 0.6508], ["O", 0.2367, 0.4788, 0.7697], ["O", 0.5874, 0.3488, 0.7325], ["O", 0.0531, 0.8617, 0.9306], ["Ti", 0.2684, 0.2659, 0.6892], ["O", 0.1136, 0.1477, 0.4696], ["O", 0.2624, 0.9752, 0.9393], ["Ti", 0.3917, 0.3879, 0.9196], ["O", 0.8891, 0.2223, 0.9417], ["O", 0.6663, 0.6249, 0.4917], ["O", 0.4627, 0.7273, 0.8702], ["Ti", 0.347, 0.5618, 0.6402], ["O", 0.1129, 0.2143, 0.6701], ["Ti", 0.3508, 0.9762, 0.5412], ["Ti", 0.8084, 0.2988, 0.6354], ["Ti", 0.1134, 0.7157, 0.9186], ["O", 0.108, 0.8344, 0.5483], ["Ti", 0.1306, 0.0285, 0.6793], ["Ti", 0.9574, 0.5104, 0.7472], ["Ti", 0.7946, 0.3704, 0.8246], ["Hf", 0.1908, 0.7118, 0.5735], ["O", 0.1248, 0.9747, 0.6298], ["O", 0.2094, 0.2882, 0.5231], ["O", 0.2541, 0.2753, 0.7409], ["O", 0.411, 0.1361, 0.524], ["O", 0.7989, 0.934, 0.6571], ["O", 0.8963, 0.5261, 0.5097], ["Ti", 0.1531, 0.3513, 0.8931], ["O", 0.4267, 0.3166, 0.801], ["Ti", 0.3223, 0.2176, 0.5685]]}, "definitions": "The barrier for holes is the channel's valence edge less the insulator's, and that for electrons is the insulator's conduction edge less the channel's. By our own rule, the glass's valence edge passes over one filled level for every 20 anions, which in oxides usually puts it 0.2 to 0.7 eV under the highest, and with nitrogen can put it further. Its conduction edge passes over up to as many empty levels that are spread over fewer than ten atoms.", "run_times": ["r²SCAN and HSE06 on the channel's crystal in our DFT code (8 atoms): 28 s on 16 vCPUs (AMD EPYC).", "melt, quench and vibrations of the glass with PET-MAD, 6 runs (105 atoms): 1,801 to 2,863 s each on 4 vCPUs (AMD EPYC).", "r²SCAN relaxation of the glass in our DFT code, 6 runs (105 atoms): 238 to 705 s each on 16 vCPUs (AMD EPYC, Intel Xeon).", "levels of the glass in our DFT code, once with HSE06 and twice with dielectric-dependent PBE0, 6 runs (105 atoms): 349 to 1,155 s each on 16 vCPUs (AMD EPYC, Intel Xeon).", "melt and quench of the insulator on the channel with PET-MAD, 10 runs (250 atoms): 639 to 1,597 s each on 16 vCPUs (AMD EPYC, Intel Xeon).", "r²SCAN relaxation of the stack in our DFT code, 10 runs (250 atoms): 276 to 652 s each on 16 vCPUs (AMD EPYC, Intel Xeon)."]}